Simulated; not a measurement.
{"formula": "ZrTiFe2", "space_group": "P4/mmm", "property": "magnetic moments under pressure", "method": {"name": "r²SCAN, from cells of slightly less and more volume with the shape and atoms relaxed, at 0 K", "program": "dft", "known_error": "In our tests of r²SCAN on three strongly magnetic metals, the net moment's fall with pressure was within 12% of the measured one in two of them, but three times too small in YFe₂, and in 29 crystals whose d ln m/d ln V was 1 or more, another meta-GGA found no magnetic order in half, and typically differed by a factor of two in the rest."}, "notes": ["The remaining notes are on the crystal's structure and ground state.", "r²SCAN puts the magnetic metals Cr, Fe and Co too low in energy beside many of their compounds, so one that has been made can seem unstable, most of all where that element is among its competing phases.", "r²SCAN can give a metal moments that are too large, or that the real one lacks, and can choose the wrong order."], "structure": {"cell": {"a": 3.116, "c": 6.255}, "sites": [["Zr", "1a", 0, 0, 0], ["Ti", "1b", 0, 0, 0.5], ["Fe", "2h", 0.5, 0.5, 0.2686]], "relaxed_in": "r²SCAN", "starting_structure": "a calculated one from the Alexandria database"}, "values": {"log_moment_slope_with_log_volume": 2.57, "hydrostatic_bulk_modulus_GPa": 97.5}, "ground_state": {"method": "r²SCAN", "program": "dft", "energy_above_hull_meV_per_atom": 106, "magnetic_order": "ferrimagnetic"}, "notes_on_the_results": {"notes": ["With 2% less and more volume (steps of 0.02 in ln V), and the shape and atoms relaxed, in the same magnetic order, the pressure changes by +2.12 and −1.78 GPa, which is a bulk modulus of 97.5 GPa. Each 1% of volume changes a by 0.36% and c by 0.28%.", "The integral of the spin density's size, which is 1.69 μB per atom, changes by −5.10% when squeezed and by +5.16% when stretched, so d ln m/d ln V is 2.57. The net moment changes by −0.095 and +0.132 μB per formula unit."]}, "run_times": {"this_property": ["r²SCAN relaxation in a fixed cell, 7 runs (4 atoms, 3,388 k-points, spin-polarised): from 14 s (1 step) to 32 s (3 steps) on 16 vCPUs (Intel Xeon), summing to 2.8 min."]}}